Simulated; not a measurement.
{"material": "amorphous SiO₂/largely crystalline HfO₂ with an oxide layer of 75% Ti and 25% Ho", "family": "dipole layers between amorphous silica and largely crystalline hafnia", "design": {"dopant": "Ho", "codopant": "Ti", "share": 75}, "added_cations_1e14_per_cm2": {"Ho": 1.81, "Ti": 5.44}, "method": "Learned potentials made this structure. NEP89 quenched the two films, and PET-MAD relaxed them, and then, with every mass set to 25 u, melted the middle of the stack at 5000 K, held it at 3200 K for 4.5 ps, cooled it to 1400 K in 9 ps and then to 100 K, and relaxed it. r²SCAN in our DFT code at 500 eV (PAW, Γ point, dipole correction) then relaxed it for up to 12 steps, towards 0.12 eV/Å. Atoms tagged 0 stayed where the potentials put them, and those tagged 2 moved as one body. The undoped stacks' and crystalline oxides' values were calculated beforehand in our DFT code, with the same PAW files. A threshold shift is the vacuum step of a blank, which is the same stack with a layer of HfO₂, less this stack's. The learned potential is poor for open 4f shells, so it melted Y in place of Ho, and only the DFT relaxation tells the two apart. There Ho is trivalent, with its 4f electrons held in the core, so their levels are left out of the gap.", "check_against_measurements": "This method missed its check: for six elements, differences between mean shifts were 0.32 V off, where 0.25 was allowed and predicting no change gives 0.44. That supports a large change's direction, and not its size. The other quantities are unchecked. No measured shift was compared for Ho. Measured with Ti alone, in other stacks: about +0.25 V for 1 nm of its oxide (Maeng et al., Applied Physics Letters 96, 082905, 2010).", "limits": "There is no silicon channel, gate metal or fixed charge, and the layer was put at the interface by hand. The potentials have no explicit long-range electrostatics. PET-MAD's energies favour large dipoles more than r²SCAN's do, so it probably exaggerates differences between layers. The slab's free faces can set its gap. The melt's height is fixed by an assumed volume for each oxide, which the added thickness mostly repeats.", "note": "This is one small glass. Its step scatters from glass to glass by 0.6 to 1.2 V, depending on the layer, so only the mean of many is a prediction. A state's shares are as our DFT code divides it among the atoms, and another division would give other shares.", "caution": "Some of these results are doubtful; see the notes after them.", "zero_of_the_shifts": "The blank only adds HfO₂ to HfO₂, which should shift nothing, yet its vacuum step lies 0.26 ± 0.05 V from that of the stack with no layer, for an unknown cause. So the zero of these shifts is unsure by about that much, and those from the blank were mostly more negative than the measured ones. This layer's mean shift is negative from the blank and positive from the stack with no layer, so the calculation doesn't show which way it moves a threshold.", "threshold_shift_of_all_cells_V": {"mean": -0.212, "standard_error": 0.063, "cells": 127, "mean_from_the_stack_with_no_layer": 0.057}, "r2SCAN": {"vacuum_step_hafnia_less_silica_eV": -1.751, "slab_gap_eV": 3.413, "highest_filled_state_shares": {"O": 0.95, "Si": 0.0, "Hf": 0.03, "Ho": 0.0, "Ti": 0.0}, "lowest_empty_state_shares": {"O": 0.22, "Si": 0.01, "Hf": 0.03, "Ho": 0.0, "Ti": 0.74}, "threshold_shift_V": 0.133, "largest_force_left_eV_per_angstrom": 0.091, "dopants": {"Ho": {"effective_coordination_number": 4.49, "oxygen_bond_angstrom": 2.181, "share_of_its_oxygens_on_Si": 0.3, "share_of_its_oxygens_on_Hf": 0.5}, "Ti": {"effective_coordination_number": 4.23, "oxygen_bond_angstrom": 1.854, "share_of_its_oxygens_on_Si": 0.48, "share_of_its_oxygens_on_Hf": 0.39}}, "Si_O_Si_bridges": 41, "oxygens_on_one_Si": 14, "O_O_bonds": 0}, "structure_from_the_learned_potentials": {"cell_angstrom": [10.5, 10.5, 29.0], "elements": "O O O O O O Si Si O Si Si O Si Si O O O Si O O O O O Si O Si O O O O O O Si O O Si Si Si O Si O O O O Si O O O Si O O Si Si Si O Si O O O Si O Si O O O Si O O O Si O O O Hf O Hf O O Hf O O O O O Hf Hf O O O O O O Hf O Hf O O O O Hf O O O O O O Hf Hf Hf Hf O O Hf O O O Hf Hf O O O Hf O O O Hf Hf Hf O Hf O O O Hf Hf O O Hf O O O O O Hf Ho O O O Ti O O O Ti Ti Ti Ti O O O O O O O Ho O Ti O", "tags": "01001011010111000000111110000110010111011001010100001110001000111111111121122112221212221211211211112221111212112222212221212222212112111211211111111111111111111111111", "positions_angstrom": [[6.141, 8.973, 7.362], [3.731, 1.976, 10.688], [9.391, 1.949, 9.122], [10.166, 5.298, 6.316], [0.806, 7.679, 9.914], [6.963, 2.756, 8.474], [8.337, 3.207, 9.23], [9.971, 10.083, 12.546], [1.742, 6.793, 5.544], [4.664, 1.47, 11.886], [8.683, 5.002, 6.922], [9.244, 0.307, 11.257], [8.694, 3.434, 12.243], [3.503, 8.17, 15.181], [5.403, 3.307, 6.516], [3.148, 7.397, 7.72], [1.824, 9.548, 8.045], [3.17, 6.574, 6.316], [3.683, 3.306, 8.494], [4.172, 9.455, 9.111], [3.523, 0.892, 12.963], [0.883, 0.293, 12.988], [9.023, 6.658, 11.125], [3.425, 3.44, 10.096], [3.928, 6.797, 10.203], [0.199, 6.823, 6.066], [8.494, 9.266, 6.638], [4.538, 7.1, 5.588], [6.724, 8.22, 5.066], [3.464, 4.064, 16.432], [2.151, 4.037, 13.196], [7.877, 6.436, 6.7], [0.592, 8.653, 8.632], [1.954, 3.972, 10.552], [10.077, 9.801, 9.115], [9.06, 0.408, 9.628], [0.047, 7.237, 11.291], [6.222, 9.551, 12.026], [7.638, 0.006, 8.876], [7.542, 7.115, 11.603], [7.414, 8.735, 11.294], [3.407, 5.007, 6.568], [8.854, 4.558, 8.495], [10.26, 3.748, 12.113], [5.357, 8.448, 6.005], [7.761, 4.357, 13.26], [4.016, 9.436, 6.347], [3.544, 8.9, 16.628], [8.147, 7.855, 5.856], [7.968, 3.675, 6.236], [6.979, 1.038, 6.529], [7.304, 10.127, 7.35], [2.394, 10.172, 12.929], [5.142, 5.737, 9.991], [8.363, 0.58, 17.992], [4.506, 4.257, 7.483], [0.11, 7.644, 7.468], [5.345, 5.358, 8.396], [4.973, 8.531, 11.99], [3.329, 9.028, 7.795], [9.567, 7.525, 5.088], [6.842, 2.643, 6.864], [8.028, 3.511, 10.768], [6.493, 9.945, 13.56], [5.478, 2.532, 12.752], [7.651, 10.208, 14.661], [4.597, 4.394, 10.702], [2.294, 1.18, 15.506], [6.494, 6.28, 10.692], [1.235, 4.449, 11.967], [9.049, 10.019, 13.887], [2.457, 9.407, 11.495], [10.355, 3.626, 23.932], [3.608, 9.411, 18.518], [10.366, 8.541, 12.226], [10.353, 10.316, 22.406], [5.103, 9.198, 22.119], [6.853, 5.899, 20.19], [4.977, 6.585, 19.757], [5.102, 6.476, 21.92], [5.104, 3.946, 22.11], [6.851, 3.627, 23.929], [3.31, 2.62, 19.94], [8.603, 9.201, 22.113], [5.163, 1.656, 19.793], [6.853, 5.065, 22.4], [10.356, 6.432, 23.871], [10.351, 1.183, 23.883], [10.329, 4.543, 16.432], [1.602, 9.196, 22.114], [8.655, 3.02, 18.25], [3.303, 5.314, 20.253], [1.602, 7.724, 23.503], [3.418, 0.113, 20.284], [3.22, 4.04, 18.454], [8.604, 3.951, 22.117], [10.314, 0.096, 20.138], [8.902, 5.662, 18.134], [5.066, 7.762, 14.826], [6.878, 9.652, 18.272], [5.111, 1.225, 21.922], [8.603, 6.478, 21.917], [3.35, 8.872, 23.934], [6.95, 10.476, 20.147], [6.694, 5.972, 16.093], [3.248, 7.864, 19.798], [5.533, 4.294, 16.673], [1.603, 2.477, 23.508], [8.712, 6.702, 19.829], [5.102, 7.725, 23.506], [5.695, 0.378, 11.274], [1.47, 2.649, 18.067], [10.355, 5.063, 22.4], [3.354, 6.43, 23.875], [1.608, 6.473, 21.917], [10.351, 8.873, 23.93], [3.353, 10.31, 22.405], [10.341, 9.275, 18.544], [6.852, 6.433, 23.874], [6.853, 8.874, 23.932], [8.604, 1.231, 21.922], [1.617, 1.444, 19.848], [1.605, 3.944, 22.113], [10.404, 7.868, 20.179], [3.354, 3.624, 23.93], [3.354, 5.062, 22.4], [8.602, 7.728, 23.502], [5.105, 2.479, 23.504], [3.356, 1.182, 23.875], [8.53, 1.637, 19.854], [1.599, 1.224, 21.925], [5.517, 8.262, 18.75], [8.443, 8.38, 18.634], [6.853, 10.316, 22.407], [10.385, 4.049, 18.539], [10.322, 5.312, 20.231], [4.65, 5.593, 18.087], [8.604, 2.478, 23.509], [5.139, 0.295, 18.213], [10.385, 2.63, 20.07], [6.858, 1.184, 23.882], [1.573, 5.326, 18.275], [6.86, 2.569, 20.247], [1.561, 6.734, 19.797], [3.258, 2.862, 14.531], [8.28, 2.044, 12.996], [7.276, 7.062, 13.223], [2.82, 9.174, 14.102], [8.484, 2.035, 16.654], [5.173, 3.059, 18.214], [5.344, 3.188, 15.055], [10.082, 1.962, 16.034], [8.652, 5.312, 16.301], [6.802, 7.415, 14.954], [1.056, 0.955, 16.664], [6.905, 2.882, 13.993], [7.371, 1.169, 15.31], [7.619, 3.612, 15.933], [9.206, 6.761, 15.5], [0.954, 6.066, 11.928], [7.341, 9.096, 15.857], [2.62, 6.842, 15.196], [1.786, 0.059, 18.341], [0.917, 6.505, 16.284], [1.17, 7.84, 18.038], [3.796, 8.531, 10.643], [0.052, 9.919, 16.65]]}, "structure_after_r2SCAN": {"cell_angstrom": [10.5, 10.5, 29.0], "elements": "O O O O O O Si Si O Si Si O Si Si O O O Si O O O O O Si O Si O O O O O O Si O O Si Si Si O Si O O O O Si O O O Si O O Si Si Si O Si O O O Si O Si O O O Si O O O Si O O O Hf O Hf O O Hf O O O O O Hf Hf O O O O O O Hf O Hf O O O O Hf O O O O O O Hf Hf Hf Hf O O Hf O O O Hf Hf O O O Hf O O O Hf Hf Hf O Hf O O O Hf Hf O O Hf O O O O O Hf Ho O O O Ti O O O Ti Ti Ti Ti O O O O O O O Ho O Ti O", "tags": "01001011010111000000111110000110010111011001010100001110001000111111111121122112221212221211211211112221111212112222212221212222212112111211211111111111111111111111111", "positions_angstrom": [[6.141, 8.973, 7.362], [3.723, 1.99, 10.69], [9.391, 1.949, 9.122], [10.166, 5.298, 6.316], [0.838, 7.693, 9.917], [6.963, 2.756, 8.474], [8.341, 3.204, 9.221], [10.002, 10.111, 12.527], [1.742, 6.793, 5.544], [4.698, 1.471, 11.846], [8.683, 5.002, 6.922], [9.238, 0.316, 11.253], [8.734, 3.478, 12.214], [3.495, 8.219, 15.132], [5.403, 3.307, 6.516], [3.148, 7.397, 7.72], [1.824, 9.548, 8.045], [3.17, 6.574, 6.316], [3.683, 3.306, 8.494], [4.172, 9.455, 9.111], [3.574, 0.915, 12.952], [0.908, 0.348, 12.941], [9.062, 6.675, 11.095], [3.43, 3.452, 10.092], [3.932, 6.78, 10.188], [0.199, 6.823, 6.066], [8.494, 9.266, 6.638], [4.538, 7.1, 5.588], [6.724, 8.22, 5.066], [3.482, 4.114, 16.343], [2.192, 4.033, 13.154], [7.877, 6.436, 6.7], [0.592, 8.653, 8.632], [1.965, 4.006, 10.523], [10.077, 9.801, 9.115], [9.062, 0.408, 9.622], [0.078, 7.257, 11.294], [6.246, 9.546, 11.951], [7.638, 0.006, 8.876], [7.573, 7.125, 11.547], [7.432, 8.735, 11.21], [3.407, 5.007, 6.568], [8.854, 4.558, 8.495], [10.287, 3.812, 12.08], [5.357, 8.448, 6.005], [7.773, 4.41, 13.198], [4.016, 9.436, 6.347], [3.557, 8.953, 16.573], [8.147, 7.855, 5.856], [7.968, 3.675, 6.236], [6.979, 1.038, 6.529], [7.304, 10.127, 7.35], [2.414, 10.222, 12.886], [5.151, 5.73, 9.99], [8.387, 0.64, 17.924], [4.506, 4.257, 7.483], [0.11, 7.644, 7.468], [5.345, 5.358, 8.396], [4.999, 8.526, 11.954], [3.329, 9.028, 7.795], [9.567, 7.525, 5.088], [6.842, 2.643, 6.864], [8.036, 3.507, 10.758], [6.549, 9.945, 13.482], [5.561, 2.521, 12.677], [7.677, 10.244, 14.6], [4.617, 4.386, 10.706], [2.336, 1.228, 15.468], [6.517, 6.268, 10.666], [1.271, 4.486, 11.942], [9.094, 10.055, 13.875], [2.477, 9.451, 11.466], [10.356, 3.739, 23.848], [3.612, 9.496, 18.452], [10.398, 8.563, 12.228], [10.354, 10.429, 22.323], [5.104, 9.311, 22.036], [6.855, 5.984, 20.109], [4.977, 6.663, 19.663], [5.104, 6.589, 21.836], [5.105, 4.059, 22.026], [6.852, 3.74, 23.846], [3.312, 2.718, 19.856], [8.604, 9.314, 22.03], [5.162, 1.75, 19.707], [6.854, 5.178, 22.316], [10.357, 6.545, 23.788], [10.352, 1.296, 23.8], [10.333, 4.604, 16.349], [1.603, 9.309, 22.031], [8.664, 3.091, 18.171], [3.304, 5.405, 20.16], [1.603, 7.837, 23.42], [3.426, 0.213, 20.202], [3.227, 4.121, 18.359], [8.605, 4.064, 22.034], [10.314, 0.198, 20.062], [8.927, 5.751, 18.04], [5.047, 7.828, 14.738], [6.872, 9.742, 18.206], [5.112, 1.338, 21.839], [8.604, 6.592, 21.834], [3.351, 8.985, 23.85], [6.95, 10.571, 20.073], [6.72, 6.036, 15.989], [3.24, 7.946, 19.704], [5.545, 4.359, 16.583], [1.604, 2.59, 23.425], [8.71, 6.783, 19.741], [5.104, 7.838, 23.423], [5.701, 0.367, 11.207], [1.472, 2.724, 17.987], [10.356, 5.176, 22.317], [3.355, 6.543, 23.792], [1.609, 6.586, 21.834], [10.352, 8.987, 23.847], [3.354, 10.424, 22.322], [10.32, 9.361, 18.48], [6.854, 6.546, 23.791], [6.855, 8.988, 23.849], [8.605, 1.344, 21.839], [1.621, 1.537, 19.768], [1.606, 4.057, 22.03], [10.404, 7.962, 20.106], [3.356, 3.737, 23.847], [3.355, 5.175, 22.317], [8.603, 7.842, 23.418], [5.106, 2.592, 23.421], [3.357, 1.295, 23.791], [8.538, 1.73, 19.776], [1.6, 1.337, 21.842], [5.519, 8.349, 18.688], [8.418, 8.463, 18.586], [6.854, 10.43, 22.324], [10.39, 4.129, 18.458], [10.323, 5.406, 20.145], [4.673, 5.664, 17.993], [8.605, 2.591, 23.425], [5.141, 0.382, 18.132], [10.396, 2.732, 19.997], [6.859, 1.297, 23.799], [1.575, 5.406, 18.178], [6.863, 2.658, 20.149], [1.552, 6.818, 19.706], [3.293, 2.882, 14.486], [8.37, 2.105, 13.019], [7.312, 7.092, 13.167], [2.809, 9.226, 14.068], [8.491, 2.094, 16.582], [5.178, 3.132, 18.126], [5.363, 3.258, 14.966], [10.092, 2.022, 15.969], [8.678, 5.4, 16.201], [6.777, 7.488, 14.866], [1.068, 1.019, 16.6], [6.939, 2.934, 13.941], [7.364, 1.196, 15.258], [7.633, 3.665, 15.86], [9.275, 6.837, 15.423], [1.0, 6.103, 11.938], [7.353, 9.136, 15.793], [2.617, 6.892, 15.163], [1.782, 0.131, 18.282], [0.909, 6.578, 16.238], [1.142, 7.913, 17.957], [3.793, 8.518, 10.631], [0.07, 9.985, 16.584]]}, "notes_on_the_results": {"known_limit": "Where our DFT code holds a lanthanide's 4f shell in the core, it uses pslibrary's PAW files with an added f projector. That projector was set by agreement with VASP, so a repeat in VASP isn't wholly independent. "}, "run_times": ["melt and quench of 2 cells with the learned potential PET-MAD, 64 runs (167 atoms): 1,998 to 6,622 s each on 4 vCPUs (AMD EPYC, Intel Xeon).", "r²SCAN relaxation in our DFT code, 128 runs (167 atoms): 124 to 1,223 s each on 16 vCPUs (AMD EPYC, Intel Xeon).", "HSE06 single point in our DFT code, 4 runs (167 atoms): 518 to 1,206 s each on 16 vCPUs (AMD EPYC, Intel Xeon)."]}